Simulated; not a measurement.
{"formula": "La4ON3", "space_group": "Pm-3m", "property": "plasma frequency and Fermi velocity", "method": {"name": "r²SCAN", "program": "The DFT code and BoltzTraP2 26.3.1", "known_error": "In our tests on 28 metals, its plasma frequencies missed the measured ones by 13% in the median and were mostly too high, most of all in the magnets Fe and FeSn, at 1.7 and 2.6 times the measured."}, "notes": ["BoltzTraP2 interpolated the bands from 70 irreducible k-points. The sums over the Fermi surface are at 300 K, without spin–orbit coupling. The plasma frequency is Drude's, unscreened. All electrons are taken to have one mean free path λ, which isn't calculated. Correlations that make electrons heavier are left out."], "structure": {"cell": {"a": 5.26}, "sites": [["La", "1a", 0, 0, 0], ["La", "3c", 0, 0.5, 0.5], ["O", "1b", 0.5, 0.5, 0.5], ["N", "3d", 0.5, 0, 0]], "relaxed_in": "r²SCAN", "starting_structure": "a calculated one from the Open Quantum Materials Database"}, "values": {"plasma_frequency_eV": 3.77, "rms_fermi_velocity_1e5_m_per_s": 7.0, "resistivity_times_mean_free_path_1e-16_ohm_m2": 24.5}, "ground_state": {"method": "r²SCAN", "program": "dft", "energy_above_hull_meV_per_atom": 13, "magnetic_order": "none"}, "notes_on_the_results": {"notes": ["On their own k-mesh, these sums have 0.20 states per eV and atom at the Fermi level.", "The remaining notes are on the crystal's structure and ground state.", "The crystal lies 13 meV per atom above another structure of this formula, one from Alexandria in space group Cmmm."]}, "run_times": {"this_property": ["r²SCAN single point with band energies, 2 runs (8 atoms, 500 k-points): 10 s (bands at 28 k-points) and 13 s (bands at 70 k-points) on 4 vCPUs (AMD EPYC).", "r²SCAN single point with band energies (8 atoms, 500 k-points, bands at 320 k-points): 10 s on 16 vCPUs (AMD EPYC).", "BoltzTraP2, band interpolation and Boltzmann transport, 2 runs (8 atoms, 3 bands): 4 s (28 irreducible k-points) and 5 s (70 irreducible k-points) on 4 vCPUs (AMD EPYC).", "Together these used 4.8 vCPU-minutes."]}}